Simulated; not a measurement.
{"formula": "Hf2In", "space_group": "P6_3/mmc", "property": "electric field gradients and quadrupole couplings", "method": {"name": "r²SCAN", "program": "dft", "known_error": "In our tests on 74 crystals, 83 quadrupole couplings of various elements lay typically 10% from the measured ones, and within 25% four times in five, though small ones can be far off."}, "notes": ["The gradients are for atoms at rest. Vzz is the tensor's principal value of largest size. A coupling is the size of eQVzz/h, for the isotope's tabulated quadrupole moment Q (Stone, IAEA, INDC(NDS)-0833, 2021). A site's number counts its element's sites in the structure's order.", "Spin–orbit coupling is left out, which can move the gradients at and beside Hf and In. In our tests it moved some heavy elements' by next to nothing, and Bi's in Bi₂Se₃ by over half."], "caution": "Some of these results are doubtful; see the notes after them.", "structure": {"cell": {"a": 4.99, "c": 5.999}, "sites": [["Hf", "2a", 0, 0, 0], ["Hf", "2c", "1/3", "2/3", 0.25], ["In", "2d", "1/3", "2/3", 0.75]], "relaxed_in": "r²SCAN", "starting_structure": "a guess, made by putting other elements into a known structure and scaling its cell"}, "values": {"sites": {"Hf1": {"Vzz_1e21_V_per_m2": 2.44, "asymmetry": 0.0, "isotope": "177Hf", "quadrupole_coupling_size_MHz": 199, "highest_NQR_line_MHz": 42.7}, "Hf2": {"Vzz_1e21_V_per_m2": 16.3, "asymmetry": 0.0, "isotope": "177Hf", "quadrupole_coupling_size_MHz": 1327, "highest_NQR_line_MHz": 284}, "In": {"Vzz_1e21_V_per_m2": 1.98, "asymmetry": 0.0, "Vzz_axis": "along c (towards a neighbouring Hf)", "isotope": "115In", "quadrupole_coupling_size_MHz": 37.0, "highest_NQR_line_MHz": 6.16}}}, "ground_state": {"method": "r²SCAN", "program": "dft", "energy_above_hull_meV_per_atom": 45, "magnetic_order": "none"}, "notes_on_the_results": {"notes": ["By Löwdin's projections, In's p orbital along the axis of Vzz holds 0.84 electrons, and the two across it 0.89 each on average. These counts move charge from anions to cations, so they compare only between sites with like neighbours, and to about 0.03 electron. In our tests an imbalance of under 0.2 electron followed the gradient poorly.", "At Hf1 and Hf2, a coarser mesh of k-points may change the gradient by up to a quarter, or by 0.04 × 10²¹ V/m² where it is small.", "The remaining notes are on the crystal's structure and ground state.", "The crystal lies 45 meV per atom above another structure of this formula, one built by analogy with a form of Hf₂Tl, in space group I4/mmm."]}, "run_times": {"this_property": ["r²SCAN single point with electric field gradients (6 atoms, 4,046 k-points): 22 s on 16 vCPUs (Intel Xeon).", "r²SCAN single point with electric field gradients (6 atoms, 1,859 k-points): 25 s on 4 vCPUs (Intel Xeon).", "r²SCAN single point (6 atoms, 900 k-points): 29 s on 4 vCPUs (Intel Xeon).", "Together these used 9.5 vCPU-minutes."]}}